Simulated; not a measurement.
{"property": "binding of a point defect to a dislocation", "host": "AlN", "host_structure": "wurtzite", "dislocation": "perfect basal screw dislocation", "burgers_vector": "1/3⟨11-20⟩, 3.11 Å long", "line": "⟨11-20⟩", "form": "shuffle set, in the middle of a six-membered ring (rings as seen along the line)", "defect": "N vacancy", "series": ["Substitutes for N, and its vacancy, at the perfect basal screw dislocation (shuffle set) in AlN, by defect", "N vacancy at the dislocations of AlN, by dislocation"], "definition": "The defect's energy in the perfect crystal less that at its best place found at the core, each over the same cell without it, so that a positive value means attraction. The defect is defined by the atoms added and removed, and may take any shape. The main value has the Fermi level at the middle of each method's own gap, and on each side the charge that HSE06 makes stable there, among those found. The cores' own bands keep their filling.", "cell": "A periodic cell of 576 atoms, 12.4 Å long along the line, has two straight dislocations of opposite sign. Each lies 15 Å from the nearest other, and the cell was strained to cancel its mean stress, except along the line. They were begun undissociated, and the cell is too small for widely split partials. One dislocation takes the defect.", "method": "Plane-wave PAW DFT in our DFT code, at 0 K, with no vibrations or spin–orbit coupling. Every run has a cutoff of 330 eV (the middle of its fade, and below the program's default for many elements) and Gaussian smearing of 0.01 eV. r²SCAN relaxed the structures, at its own lattice. The values in HSE06 and a dielectric-dependent r²SCAN hybrid (23.6% exact exchange, which is 1/ε∞ in r²SCAN) are single points on those. Each supercell's energy follows our DFT code's search for lower electronic states, magnetic ones included. The reference is a perfect supercell of 576 atoms with the same length along the line. Forces are under 0.02 eV/Å, at the k-point (¼, ¼, ¼). Charged cells have Kumagai and Oba's correction, with r²SCAN's static permittivity (a mean of 8.2), and the two cells are aligned by the potential at the atoms farthest from the cores. A charge counts only where our own test finds its carriers bound to the defect, and not spread through the cell or along a core. A carrier that only a hybrid's own relaxation would trap is missed.", "search": "At the core the learned potential PET-MAD made 58 relaxations, from unlike sites and from random leaps. At each charge of the main search another learned potential relaxed 37 starts. In 192 more in all, a neighbour had filled the vacancy. DFT relaxed 32 structures: the lowest of those and some sites picked for their strain or bonding, and at other charges its own lowest and some with a bond opened. The perfect crystal was searched likewise, with 11 in DFT.", "known_errors": "This kind of calculation missed its small check against measurements. In Si, r²SCAN binds neutral O 44% and neutral B 90% more strongly than measured, and neutral Au 53% more weakly, though measurements average over sites. A weaker check of sites, mostly against images of nitride alloys, passed with 9 of 10: in eight cases in GaN, AlN and diamond (four from one experiment) r²SCAN puts the solute on the observed side of the core, as its size alone would, and in GaN it picks the dislocation that gathers more Al, but not the one that gathers more Mg. Binding energies in other hosts, and the charge levels, are unchecked. In 15 repeats, a cell with 1.8 times the atoms changed r²SCAN's binding by 0.025 eV (3%) on average, and by up to 0.08 eV (20%) for a charged dopant in GaAs. In 5, a longer line changed it by 0.016 eV (1%) on average. In 29 random cases, two searches from different seeds, one twice as wide and neither with exchanges of atoms, gave main values within 0.05 eV in 25. For a vacancy and an interstitial in SiC they differed by 0.6 and 0.7 eV (19 and 66%). In 6 cases the energy at some charge differed by over 0.1 eV, so the other charges and the levels are less sure. On 67 bindings in 14 semiconductors, r²SCAN in VASP differed by 0.024 eV (2%) on average, and at most by 0.18 eV (43%), for Cu in InP. That leaves out five in which VASP ended in another spin state, and those in which it gave no value. In 58 tests of r²SCAN, PBEsol and RPBE on small cells, these settings gave forces within 0.5% of those at 600 eV with the default cores.", "charge": {"at_the_core": 1, "in_the_perfect_crystal": 1}, "binding_energy_eV": {"r²SCAN": 1.28, "HSE06": 1.24, "dielectric-dependent r²SCAN hybrid": 1.34}, "agreement": "All find attraction. They span 0.10 eV, or 8% of their mean size.", "by_charge": {"+3": {"r²SCAN at the core": "4 Al + 2 N at 2.25–2.72 Å from the defect's middle, 0.0 μB", "r²SCAN in the perfect crystal": "4 Al at 2.31–2.64 Å from the defect's middle, 0.0 μB", "binding_eV": {"r²SCAN": 2.75, "HSE06": 2.77}}, "+2": {"r²SCAN at the core": "2 Al at 1.85–2.00 Å from the defect's middle, 1.0 μB", "r²SCAN in the perfect crystal": "4 Al at 2.08–2.46 Å from the defect's middle, 1.0 μB", "binding_eV": {"r²SCAN": 1.83, "HSE06": 1.79}}, "+1": {"r²SCAN at the core": "3 Al at 1.71–2.12 Å from the defect's middle, 0.0 μB", "r²SCAN in the perfect crystal": "4 Al at 1.94–2.00 Å from the defect's middle, 0.0 μB", "binding_eV": {"r²SCAN": 1.28, "HSE06": 1.24}}, "0": {"r²SCAN at the core": "4 Al at 1.96–2.14 Å from the defect's middle, 1.0 μB", "r²SCAN in the perfect crystal": "4 Al at 1.85–1.91 Å from the defect's middle, 1.0 μB", "binding_eV": {"r²SCAN": 2.05, "HSE06": 2.03}}, "−1": {"r²SCAN at the core": "3 Al at 1.19–2.07 Å from the defect's middle, 0.0 μB", "r²SCAN in the perfect crystal": "4 Al at 1.77–1.87 Å from the defect's middle, 0.0 μB", "binding_eV": {"r²SCAN": 3.08, "HSE06": 3.03}}, "−2": {"r²SCAN at the core": "3 Al at 1.04–2.05 Å from the defect's middle, 1.0 μB", "r²SCAN in the perfect crystal": "4 Al at 1.66–1.81 Å from the defect's middle, 1.0 μB", "binding_eV": {"r²SCAN": 3.23, "HSE06": 3.35}}, "−3": {"r²SCAN at the core": "3 Al at 0.87–2.05 Å from the defect's middle, 0.0 μB, but not stable while the clean core is neutral, so the core itself may hold these carriers", "r²SCAN in the perfect crystal": "4 Al at 1.46–1.80 Å from the defect's middle, 0.0 μB, and metastable, as freeing carriers to a band gains 0.48 eV"}}, "charge_levels": {"about": "Transitions between the charges that count, in eV above the perfect crystal's valence edge, so with no shallow, hydrogen-like ones. HSE06 has only the charges that r²SCAN makes stable, or nearly so, in or near its gap, at the core or in the crystal. The core's are given only within the window in which the clean core stays neutral, as judged by the clean array's bands and by opening a bond to trap two carriers, with like trials of one. Here it's narrowed by a deeper trap, which separate runs found by relaxing a guest's charged form without the guest.", "r²SCAN": {"crystal's_gap": 4.91, "in_the_perfect_crystal": {"+3/+2": 0.25, "+2/+1": 0.47, "+1/0": 3.61, "0/−1": 4.27, "−1/−2": 4.62}, "window": [0.28, 4.6], "at_the_core": {"+3/+1": 1.09, "+1/0": 2.84, "0/−1": 3.24, "−1/−2": 4.47}, "binding_eV_with_the_Fermi_level_at_the_window's_ends": [2.72, 3.21]}, "HSE06": {"crystal's_gap": 5.59, "in_the_perfect_crystal": {"+3/+2": 0.89, "+2/+1": 0.97, "+1/0": 4.24, "0/−1": 4.75, "−1/−2": 5.41}, "window": [0.27, 5.17], "at_the_core": {"+3/+1": 1.7, "+1/0": 3.45, "0/−1": 3.74, "−1/−2": 5.09}, "binding_eV_with_the_Fermi_level_at_the_window's_ends": [2.77, 3.11]}}, "by_place": {"about": "r²SCAN's binding at each unlike place that it relaxed, with the charge +1 there and in the perfect crystal.", "columns": ["x from the core's middle (Å)", "y", "the clean site's volume (% over the crystal's)", "nearest atoms", "binding (eV)"], "rows": [[-0.7, -1.4, 3.4, "3 Al at 1.71–2.12 Å from the defect's middle", 1.28], [-1.8, 1.1, 1.0, "2 Al at 1.71–1.85 Å from the defect's middle", 1.26], [1.0, 1.1, 4.6, "4 Al at 1.99–2.36 Å from the defect's middle", 0.99], [-8.9, -6.4, -0.1, "4 Al at 1.94–1.98 Å from the defect's middle", 0.04, "between the dislocations"]]}, "structures_in_r²SCAN": {"about": "Of the main states. Atoms are given in Å from the middle of the defect, with z along the line, and at the core y normal to (0001). The crystal's nearest neighbours are 1.89 Å apart.", "clean_core": {"period_ang": 3.11, "in_6.21_ang_of_line": {"rings_of_3_4_5_or_7_atoms": {}, "atoms_without_their_four_usual_neighbours": {}}, "shortest_and_longest_bonds_ang": {"Al–N": [1.84, 2.08]}, "least_and_greatest_bond_angle_deg": [91, 133]}, "at_the_core": {"ang_from_the_core's_middle": 1.6, "clean_site's_Voronoi_volume_percent_over_the_crystal's": 3.4, "clean_site's_neighbours": {"Al": 4}, "electron's_potential_energy_at_the_clean_site_over_the_far_atoms'_eV": 0.0, "nearest_atoms": "3 Al at 1.71–2.12 Å from the defect's middle", "ang_off_its_site": 0.0, "host_atoms_that_moved_over_0.3_bonds": 0, "moment_added_to_the_cell_muB": 0.0, "charge_correction_eV": 0.12, "atoms": ["Al -0.91 0.50 1.36", "Al -0.03 -1.95 0.31", "Al 1.80 0.55 0.99", "Al -1.22 0.77 -2.04", "N -1.01 2.36 0.67", "N 2.61 -0.01 -0.67", "Al 1.72 0.58 -2.27", "N -0.96 -2.44 -1.29", "N -2.72 -0.03 1.30", "N 0.02 0.00 -3.07", "N 1.75 -2.49 0.66", "N 0.05 -0.03 3.14", "Al -0.06 3.08 -0.99", "N -0.98 -2.51 1.81", "N 1.70 2.45 1.50", "N -2.83 0.00 -1.83", "Al 2.66 -1.91 -0.86", "N 1.66 2.47 -1.63"]}, "in_the_perfect_crystal": {"nearest_atoms": "4 Al at 1.94–2.00 Å from the defect's middle", "ang_off_its_site": 0.0, "host_atoms_that_moved_over_0.3_bonds": 0, "moment_added_to_the_cell_muB": 0.0, "charge_correction_eV": 0.12, "atoms": ["Al 0.92 0.60 -1.59", "Al 0.92 0.60 1.60", "Al -1.84 0.60 0.00", "Al 0.00 -2.00 0.00", "N -1.78 2.47 0.00", "N 0.89 2.47 1.55", "N 0.89 2.47 -1.55", "N -1.79 -2.48 0.00", "N 0.90 -2.48 -1.55", "N 0.90 -2.48 1.55", "Al 0.00 3.08 0.00", "N 2.68 -0.01 -1.54", "N 2.68 -0.01 1.55", "N -2.68 -0.01 1.55", "N -2.68 -0.01 -1.55", "N 0.00 -0.01 -3.10", "N 0.00 -0.01 3.10"]}}, "run_times": ["r²SCAN relaxation of the host alone in the dipole's cell, with a search for lower electronic states, in our DFT code (576 atoms): 324 s on 16 vCPUs (AMD EPYC).", "a search of a defect's sites and shapes, with the learned potential PET-MAD, 2 runs (576 atoms): 260 to 326 s each on 16 vCPUs (AMD EPYC).", "r²SCAN relaxation of the defect in the dipole's cell, with a search for lower electronic states, in our DFT code, 32 runs (575 atoms): 18 to 51 s each on one H100.", "relaxations with a learned potential, and not DFT, 27 runs (575 atoms): 5 to 27 s each on one shared H100.", "HSE06 single point of the defect in the dipole's cell, with a search for lower electronic states, in our DFT code, 7 runs (575 atoms): 29 to 38 s each on one H100.", "HSE06 single point of the host alone in the dipole's cell, with a search for lower electronic states, in our DFT code (576 atoms): 27 s on one H200.", "r²SCAN relaxation of carriers that the clean core traps, in the dipole's cell, with a search for lower electronic states, in our DFT code, 4 runs (576 atoms): 396 to 1,771 s each on 16 vCPUs (AMD EPYC, Intel Xeon).", "HSE06 single point of carriers that the clean core traps, in the dipole's cell, with a search for lower electronic states, in our DFT code (576 atoms): 1,418 s on 32 vCPUs (AMD EPYC).", "dielectric-dependent r²SCAN hybrid single point of the defect in the dipole's cell, with a search for lower electronic states, in our DFT code (575 atoms): 41 s on one H100.", "dielectric-dependent r²SCAN hybrid single point of the host alone in the dipole's cell, with a search for lower electronic states, in our DFT code (576 atoms): 50 s on one H200.", "r²SCAN relaxation of the host alone in the perfect supercell, with a search for lower electronic states, in our DFT code (576 atoms): 280 s on 16 vCPUs (AMD EPYC).", "r²SCAN relaxation of the defect in the perfect supercell, with a search for lower electronic states, in our DFT code, 11 runs (575 atoms): 18 to 64 s each on one H100.", "HSE06 single point of the defect in the perfect supercell, with a search for lower electronic states, in our DFT code, 7 runs (575 atoms): 30 to 75 s each on one H100.", "HSE06 single point of the host alone in the perfect supercell, with a search for lower electronic states, in our DFT code (576 atoms): 33 s on one H100.", "dielectric-dependent r²SCAN hybrid single point of the defect in the perfect supercell, with a search for lower electronic states, in our DFT code (575 atoms): 41 s on one H100.", "dielectric-dependent r²SCAN hybrid single point of the host alone in the perfect supercell, with a search for lower electronic states, in our DFT code (576 atoms): 37 s on one H200."]}